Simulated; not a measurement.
{"formula": "RaB2C2", "space_group": "I4/mcm", "property": "band gap", "method": {"name": "HSE06, without phonons or spin–orbit coupling, but for the values that name the coupling", "program": "dft", "known_error": "In our tests on 27 semiconductors to which it gave under 1 eV, HSE06 missed the measured gap by 0.2 eV on average."}, "notes": ["HSE06's band edges were sought on its k-mesh, at points where the ground state's bands lie at or near their edges, and where its own levels pointed to a narrower gap. So a place that symmetry doesn't fix is usually taken from those bands, and is only rough.", "The change that spin–orbit coupling makes to the gap is from HSE06 made self-consistent with it.", "Coordinates of k are in the reciprocal axes of the conventional cell.", "The remaining notes are on the crystal's structure and ground state.", "Nearly all the compounds of Ra from which the hull is built are copies of like elements' compounds, so a missing competing phase is likelier than usual."], "structure": {"cell": {"a": 5.443, "c": 9.463}, "sites": [["Ra", "4a", 0, 0, 0.25], ["B", "8h", 0.1405, 0.6405, 0], ["C", "8h", 0.343, 0.843, 0]], "relaxed_in": "r²SCAN", "starting_structure": "a calculated one, made by putting other elements into a structure from the Materials Project or the Crystallography Open Database, with its cell estimated from like compounds, by learned potentials and a fit to DFT's volumes"}, "values": {"band_gap_eV": 0.39, "gap_type": "indirect", "valence_top_at": "near k = (0.5, 0, 0)", "conduction_bottom_at": "zone-boundary point k = (0, 0, 1)", "least_direct_gap_eV": 0.9, "least_direct_gap_at": "Γ", "band_gap_with_spin_orbit_eV": 0.39, "least_direct_gap_with_spin_orbit_eV": 0.65}, "ground_state": {"method": "r²SCAN", "program": "dft", "energy_above_hull_meV_per_atom": 48, "band_gap_eV": 0.13, "band_gap_with_spin_orbit_eV": 0.13, "magnetic_order": "none"}, "run_times": {"this_property": ["HSE06 single point with band energies, 3 runs (10 atoms): from 10 s (3×3×3 k-mesh, bands at 2 k-points) to 33 s (5×5×5 k-mesh, bands at 6 k-points) on 16 vCPUs (Intel Xeon), summing to 64 s.", "HSE06+SOC single point with band energies (10 atoms, 3×3×3 k-mesh, bands at 2 k-points): 2.3 min on 32 vCPUs (Intel Xeon).", "Together these used 91 vCPU-minutes."]}}